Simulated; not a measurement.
{"formula": "Ba2Cu2ThSe5", "space_group": "C2/m", "property": "effective masses", "method": {"name": "r²SCAN+rVV10 without spin–orbit coupling or phonons, as the bare bands' conductivity masses, averaged over each edge's carriers at 300 K", "program": "The DFT code and BoltzTraP2 26.3.1", "known_error": "We have no test on the bands of thorium, whose masses depend strongly on the functional."}, "notes": ["A carrier's mass is the harmonic mean over directions.", "The distance to the next band is the least at one k-point, among the states within 0.1 eV of the edge.", "In reality an actinide's 5f bands are much changed by spin–orbit coupling and by correlation, which are left out, so the figures for any edge that is made of them are only a rough guide.", "Coordinates of k are in the reciprocal axes of the conventional cell.", "The remaining notes are on the crystal's structure and ground state.", "r²SCAN+rVV10 puts Cu's and Ag's filled d levels too high, so such a compound's gap is typically 0.6 to 1.1 eV too narrow, and can close."], "structure": {"cell": {"a": 14.08, "b": 4.255, "c": 9.734, "beta": 115.63}, "sites": [["Ba", "4i", 0.1753, 0, 0.6928], ["Cu", "4i", 0.4482, 0, 0.7084], ["Th", "2a", 0, 0, 0], ["Se", "2d", 0, 0.5, 0.5], ["Se", "4i", 0.149, 0, 0.3165], ["Se", "4i", 0.3807, 0, 0.0652]], "relaxed_in": "r²SCAN+rVV10", "starting_structure": "a calculated one from the Open Quantum Materials Database"}, "values": {"electron_mass_mₑ": 0.55, "electron_masses_by_direction_mₑ": {"along b": 0.42, "along [10−1]": 0.44, "at 23° from [101]": 1.2}, "electron_density_of_states_mass_mₑ": 0.58, "effective_density_of_conduction_states_at_300_K_per_cm3": 1.1e+19, "conduction_bottom_at": "zone-boundary point k = (1, 0, 0)", "distance_to_the_next_conduction_band_eV": 0.83, "hole_mass_mₑ": 1.1, "hole_masses_by_direction_mₑ": {"along b": 0.62, "at 6° from a": 1.2, "at 6° from the normal to the ab plane": 3.2}, "hole_density_of_states_mass_mₑ": 1.3, "effective_density_of_valence_states_at_300_K_per_cm3": 3.7e+19, "valence_top_at": "Γ", "distance_to_the_next_valence_band_eV": 0.01}, "ground_state": {"method": "r²SCAN+rVV10", "program": "dft", "energy_above_hull_meV_per_atom": 0, "magnetic_order": "none"}, "run_times": {"this_property": ["r²SCAN+rVV10 single point with band energies, 6 runs (10 atoms, 108 k-points): from 10 s (bands at 43 k-points) to 19 s (bands at 320 k-points) on 16 vCPUs (AMD EPYC), summing to 90 s.", "BoltzTraP2, band interpolation and Boltzmann transport (10 atoms, 4 bands, 610 irreducible k-points): 35 s on 4 vCPUs (AMD EPYC).", "Together these used 26 vCPU-minutes."]}}